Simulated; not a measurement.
{"series": "Knocking Al, kicked with any ligands of its own, off bare Al(111), along the normal, after a modification (added Br)", "what_changes": "the coverage, and with it the site", "about": "These values are gathered from the members' own records, and the series may have further members that aren't given here. A pair of members is compared in the methods that have both. The methods disagree on it if two put it in opposite orders, each by more than any stated margin, and it's otherwise too close to tell if one is within that margin. Signs are counted likewise. A percentage is null where the mean size is within the margin. Agreement between methods doesn't show that they're right.", "quantities": [{"quantity": "the least kick that takes it off, in eV", "methods_and_checks": ["Molecular dynamics in r²SCAN in VASP, on few k-points, with each threshold found to within 3%. Where surfaces are compared, each has one site, chosen for its few bonds to the host, and beside a foreign atom if any is. It needn't be the easiest site. A group's atoms all get the same velocity, and the threshold for a recoil of just one of them could be quite different. A sample was searched again in other functionals. Three thresholds in r²SCAN were checked against electron-beam damage. A threshold's largest part is the energy to free an atom, which was checked by 24 elements' cohesive energies, without zero-point or spin–orbit terms. In r²SCAN those are a mean of 0.36 eV (6%) off, and the differences between elements 0.51 eV (25%), of which 94% have the right sign. The three thresholds meet the marks that were set beforehand, but those differences miss theirs, of 20%, so a comparison between elemental solids is rough."], "members": [{"member": "none: Al from atom 59, with 9 bonds to Al", "r²SCAN": 4.41}, {"member": "1 in the cell, or 1.2 per nm²: AlBr from atom 58, with 6 bonds to Al", "r²SCAN": 2.87}, {"member": "3 in the cell, or 3.6 per nm²: AlBr from atom 55, with 6 bonds to Al", "r²SCAN": 2.82}, {"member": "4 in the cell, or 4.8 per nm²: AlBr₂ from atom 57, with 2 bonds to Al and Br", "note": "AlBr₃ leaves.", "r²SCAN": 4.64}, {"member": "6 in the cell, or 7.3 per nm²: AlBr₂ from atom 58, with 2 bonds to Br", "note": "AlBr₃ leaves. Its own record lists doubts.", "r²SCAN": 3.35, "PBEsol": 3.61, "RPBE": 1.36}, {"member": "9 in the cell, or 10.9 per nm²: AlBr₂ from atom 65, with 2 bonds to Br", "note": "AlBr₃ leaves. Its own record lists doubts.", "r²SCAN": 1.73, "PBEsol": 2.8, "RPBE": 0.218}, {"member": "12 in the cell, or 14.5 per nm²: AlBr₃ from atom 63, with 1 bond to Br", "note": "Its own record lists doubts.", "r²SCAN": 0.396}], "agreement": {"margin": 0.3, "all methods": {"on_each_member's_sign": {"agree": 1, "disagree": 0, "too_close_to_tell": 1}, "on_each_pair's_order": {"agree": 1, "disagree": 0}}, "PBEsol against r²SCAN": {"on_each_member's_sign": {"agree": 2, "disagree": 0}, "on_each_pair's_order": {"agree": 1, "disagree": 0}, "mean_difference": 0.665, "mean_absolute_difference_as_percent_of_the_mean_size": 26.2, "mean_absolute_difference_in_changes_between_members_as_percent_of_their_mean_size": 50.0}, "RPBE against r²SCAN": {"on_each_member's_sign": {"agree": 1, "disagree": 0, "too_close_to_tell": 1}, "on_each_pair's_order": {"agree": 1, "disagree": 0}, "mean_difference": -1.75, "mean_absolute_difference_as_percent_of_the_mean_size": 68.9, "mean_absolute_difference_in_changes_between_members_as_percent_of_their_mean_size": 29.5}}}, {"quantity": "the frozen removal energy, in eV", "methods_and_checks": ["In VASP, on few k-points. The energy to take the kicked atoms far away with every atom frozen, theirs and the slab's, as single points on the r²SCAN structure. The slab and the free atoms are each neutral, and each the lowest that a few starting spins led to. The other methods start from r²SCAN's electronic states, and only rVV10 has long-range dispersion. Nothing relaxes, so it's more than a desorption energy. It can't be measured."], "members": [{"member": "none: Al from atom 59, with 9 bonds to Al", "r²SCAN": 4.2, "r²SCAN+rVV10": 4.36, "PBEsol": 4.41, "RPBE": 3.64}, {"member": "1 in the cell, or 1.2 per nm²: AlBr from atom 58, with 6 bonds to Al", "r²SCAN": 2.49, "r²SCAN+rVV10": 2.74, "PBEsol": 2.64, "RPBE": 1.88}, {"member": "3 in the cell, or 3.6 per nm²: AlBr from atom 55, with 6 bonds to Al", "r²SCAN": 2.43, "r²SCAN+rVV10": 2.74, "PBEsol": 2.59, "RPBE": 1.83}, {"member": "4 in the cell, or 4.8 per nm²: AlBr₂ from atom 57, with 2 bonds to Al and Br", "r²SCAN": 2.51, "r²SCAN+rVV10": 2.85, "PBEsol": 2.69, "RPBE": 1.85}, {"member": "6 in the cell, or 7.3 per nm²: AlBr₂ from atom 58, with 2 bonds to Br", "note": "Its own record lists doubts.", "r²SCAN": 3.16, "r²SCAN+rVV10": 3.39, "PBEsol": 3.19, "RPBE": 2.49}, {"member": "9 in the cell, or 10.9 per nm²: AlBr₂ from atom 65, with 2 bonds to Br", "note": "Its own record lists doubts.", "r²SCAN": 3.19, "r²SCAN+rVV10": 3.57, "PBEsol": 3.24, "RPBE": 2.28}, {"member": "12 in the cell, or 14.5 per nm²: AlBr₃ from atom 63, with 1 bond to Br", "note": "Its own record lists doubts.", "r²SCAN": 1.02, "r²SCAN+rVV10": 1.49, "PBEsol": 0.96, "RPBE": 0.09}], "agreement": {"margin": 0.1, "all methods": {"on_each_member's_sign": {"agree": 6, "disagree": 0, "too_close_to_tell": 1}, "on_each_pair's_order": {"agree": 17, "disagree": 1, "too_close_to_tell": 3}}, "r²SCAN+rVV10 against r²SCAN": {"on_each_member's_sign": {"agree": 7, "disagree": 0}, "on_each_pair's_order": {"agree": 17, "disagree": 0, "too_close_to_tell": 4}, "mean_difference": 0.306, "mean_absolute_difference_as_percent_of_the_mean_size": 11.3, "mean_absolute_difference_in_changes_between_members_as_percent_of_their_mean_size": 11.3}, "PBEsol against r²SCAN": {"on_each_member's_sign": {"agree": 7, "disagree": 0}, "on_each_pair's_order": {"agree": 17, "disagree": 0, "too_close_to_tell": 4}, "mean_difference": 0.103, "mean_absolute_difference_as_percent_of_the_mean_size": 4.4, "mean_absolute_difference_in_changes_between_members_as_percent_of_their_mean_size": 10.4}, "RPBE against r²SCAN": {"on_each_member's_sign": {"agree": 6, "disagree": 0, "too_close_to_tell": 1}, "on_each_pair's_order": {"agree": 17, "disagree": 0, "too_close_to_tell": 4}, "mean_difference": -0.706, "mean_absolute_difference_as_percent_of_the_mean_size": 26.0, "mean_absolute_difference_in_changes_between_members_as_percent_of_their_mean_size": 15.3}}}]}